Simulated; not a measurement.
{"formula": "Cr4Fe", "space_group": "C2/m", "property": "plasma frequency and Fermi velocity", "method": {"name": "r²SCAN", "program": "The DFT code and BoltzTraP2 26.3.1", "known_error": "In our tests on 28 metals, its plasma frequencies missed the measured ones by 13% in the median and were mostly too high, most of all in the magnets Fe and FeSn, at 1.7 and 2.6 times the measured."}, "notes": ["BoltzTraP2 interpolated the bands from 3936 irreducible k-points. The sums over the Fermi surface are at 300 K, without spin–orbit coupling. The plasma frequency is Drude's, unscreened. All electrons are taken to have one mean free path λ, which isn't calculated. Correlations that make electrons heavier are left out.", "These are the figures of the magnetic order that is given, and can change much with that order.", "The remaining notes are on the crystal's structure and ground state.", "r²SCAN puts the magnetic metals Cr, Fe and Co too low in energy beside many of their compounds, so one that has been made can seem unstable, most of all where that element is among its competing phases.", "r²SCAN can give a metal moments that are too large, or that the real one lacks, and can choose the wrong order."], "caution": "Some of these results are doubtful; see the notes after them.", "structure": {"cell": {"a": 12.041, "b": 4.139, "c": 2.52, "beta": 98}, "sites": [["Cr", "4i", 0.1982, 0, 0.7962], ["Cr", "4i", 0.4016, 0, 0.5877], ["Fe", "2a", 0, 0, 0]], "relaxed_in": "r²SCAN", "starting_structure": "a calculated one from the Alexandria database"}, "values": {"plasma_frequency_eV": 0.8, "rms_fermi_velocity_1e5_m_per_s": 2.25, "resistivity_times_mean_free_path_1e-16_ohm_m2": 257, "lowest_plasma_frequency_eV": 0.77, "highest_plasma_frequency_eV": 0.83, "resistivity_times_mean_free_path_along_best_axis_1e-16_ohm_m2": 197, "resistivity_times_mean_free_path_along_worst_axis_1e-16_ohm_m2": 343}, "ground_state": {"method": "r²SCAN", "program": "dft", "energy_above_hull_meV_per_atom": 157, "magnetic_order": "antiferromagnetic"}, "notes_on_the_results": {"notes": ["The plasma frequency is 0.83 eV along c, 0.78 along b and 0.77 normal to the bc plane, with a root mean square of 0.80. On their own k-mesh, these sums have 0.060 states per eV and atom at the Fermi level.", "The resistivity times λ is 197 × 10⁻¹⁶ Ω m² along c, 273 along b and 343 normal to the bc plane, with a harmonic mean of 257.", "In this method it has few carriers, whose number rests on a slight overlap of the bands, so these figures are only rough."]}, "run_times": {"this_property": ["r²SCAN single point with band energies, 15 runs (10 atoms, 324 k-points, spin-polarised): from 18 s (bands at 165 k-points) to 41 s (bands at 320 k-points) on 16 vCPUs, summing to 7.2 min.", "BoltzTraP2, band interpolation and Boltzmann transport, 3 runs (10 atoms, 12 bands): from 7 s (165 irreducible k-points) to 13 s (1,234 irreducible k-points) on 4 vCPUs (AMD EPYC), summing to 30 s.", "BoltzTraP2, band interpolation and Boltzmann transport (10 atoms, 12 bands, 3,936 irreducible k-points): 36 s on 32 vCPUs (AMD EPYC).", "Together these used 2.3 vCPU-hours."]}}